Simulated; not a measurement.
{"formula": "Eu(OH)I", "space_group": "C2/m", "property": "effective masses", "method": {"name": "r²SCAN without spin–orbit coupling or phonons, as the bare bands' conductivity masses, averaged over each edge's carriers at 300 K", "program": "The DFT code and BoltzTraP2 26.3.1", "known_error": "We have no test on magnets or on bands as narrow as its holes', whose masses depend strongly on the functional, and whose real carriers often hop as small polarons."}, "notes": ["A carrier's mass is the harmonic mean over directions.", "The distance to the next band is the least at one k-point, among the states within 0.1 eV of the edge.", "A density-of-states mass is that of one band with both spins which would hold as many carriers.", "Spin–orbit coupling on its heavy atoms can change the masses markedly.", "The moments are held in their order, which a real crystal may have lost at 300 K. Another order, even of nearly the same energy, can halve or double a heavy mass.", "Values are capped at 50 mₑ. A heavier mass is only rough, and the interpolation's noise can make it far too light.", "r²SCAN puts europium's filled 4f states too high, so the holes here may be theirs where a real crystal's aren't.", "Coordinates of k are in the reciprocal axes of the conventional cell.", "The remaining notes are on the crystal's structure and ground state.", "r²SCAN can make the volume of a compound of divalent Eu 5% too small.", "r²SCAN puts europium's filled 4f states too high, so the real gap may be much wider than r²SCAN's.", "With spin–orbit coupling a gap in r²SCAN is usually too narrow, so it needn't be nearer the real one than the gap without.", "r²SCAN can choose the wrong magnetic order, or give one to a crystal that really has none."], "caution": "Some of these results are doubtful; see the notes after them.", "structure": {"cell": {"a": 12.005, "b": 4.341, "c": 7.47, "beta": 108.24}, "sites": [["Eu", "4i", 0.2005, 0, 0.2788], ["O", "4i", 0.3407, 0, 0.5995], ["H", "4i", 0.4229, 0, 0.6096], ["I", "4i", 0.1006, 0, 0.8045]], "relaxed_in": "r²SCAN", "starting_structure": "a calculated one, made by putting other elements into a structure from the Materials Project or the Crystallography Open Database and relaxing it with the learned potential PET-OMat"}, "values": {"electron_mass_mₑ": 0.32, "electron_masses_by_direction_mₑ": {"at 14° from [101]": 0.31, "along b": 0.32, "at 14° from [10−1]": 0.34}, "electron_density_of_states_mass_mₑ": 0.2, "effective_density_of_conduction_states_at_300_K_per_cm3": 2.2e+18, "conduction_bottom_at": "Γ", "distance_to_the_next_conduction_band_of_its_spin_eV": 1.03, "distance_to_the_conduction_bottom_of_the_other_spin_eV": 0.3, "hole_mass_mₑ": "over 50", "hole_masses_by_direction_mₑ": {"along b": 48, "at 12° from c": "over 50", "at 12° from the normal to the bc plane": "over 50"}, "hole_density_of_states_mass_mₑ": 34, "effective_density_of_valence_states_at_300_K_per_cm3": 4.9e+21, "valence_top_at": "near k = (0.92, 0.38, −0.13)", "distance_to_the_next_valence_band_of_its_spin_eV": 0.0, "distance_to_the_valence_top_of_the_other_spin_eV": "over 3"}, "ground_state": {"method": "r²SCAN", "program": "dft", "energy_above_hull_meV_per_atom": 0, "magnetic_order": "ferromagnetic"}, "notes_on_the_results": {"notes": ["Holes, whose edge lies at a point near k = (0.92, 0.38, −0.13): 47.5 mₑ along b, 65 at 12° from c and 160 at 12° from the normal to the bc plane, with a harmonic mean of 70. Their density-of-states mass, that of one band with both spins which would hold as many carriers as all their valleys do, is 33.8 mₑ. At the edge's own wavevector, the next band of its spin lies 0.01 eV lower. Among the states within 0.1 eV of the edge, that vertical distance falls to zero. The other spin's edge lies about 3.52 eV lower.", "HSE06 puts the valence top near k = (1, 0.33, 0), so the holes' masses may differ from these.", "The gap of these bands, 0.86 eV, is well under HSE06's, 2.68, so their edges may be other states than the real ones, or have other shapes.", "The remaining notes are on the crystal's structure and ground state.", "Going by its formulas, the lowest mixture of competing phases holds more trivalent Eu than the crystal does. r²SCAN binds that ion too weakly, and so puts the crystal too low against that mixture."]}, "run_times": {"this_property": ["r²SCAN single point with band energies, 7 runs (8 atoms, 288 k-points, spin-polarised): from 10 s (bands at 1 k-point) to 37 s (bands at 320 k-points) on 16 vCPUs, summing to 2.6 min.", "BoltzTraP2, band interpolation and Boltzmann transport (8 atoms, 16 bands, 468 irreducible k-points): 39 s on 4 vCPUs (AMD EPYC).", "Together these used 44 vCPU-minutes."]}}